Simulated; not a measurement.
{"formula": "Ti6Ni5Pd", "space_group": "C2/m", "property": "magnetic ground state among collinear orders", "method": {"name": "r²SCAN", "program": "dft", "known_error": "On metals with no moment on V to Ni or in an f shell in our tests, it told rightly whether a magnet has a net moment or is an antiferromagnet in 4 of 7, gave moments to 7 of 18 that have no magnetic order, and made weak magnets' moments several times too large. Its competing phases and elements may have used any of our builds. Put on one zero, their energies agreed within 0.13 meV per atom in nine of ten, but about one magnetic run in fifty ended in another state."}, "notes": ["The moments are spins alone, and a site's is that within a sphere whose radius is about 0.4 of its atom's shortest bond.", "A label such as Ti2 counts that element's sites, in the structure's order.", "r²SCAN can give a metal moments that are too large, or that the real one lacks, and can choose the wrong order."], "caution": "Some of these results are doubtful; see the notes after them.", "values": {"magnetic_order": "antiferromagnetic", "kind_of_order_is_decided_in_this_method": false, "net_moment_μB_per_formula_unit": 0.0, "site_moments_μB": {"Ti2": [0.4, -0.4]}, "list_of_orders": [{"order": "the ground state's order (spins opposed in all of the Ti2–Ti2 pairs at 2.89 Å and none at 3.16 Å)", "energy_meV_per_magnetic_atom": -3.2}, {"order": "spins opposed in none of the Ti2–Ti2 pairs at 2.89 Å and all at 3.16 Å", "energy_meV_per_magnetic_atom": -2.8}, {"order": "spins opposed in none of the Ti2–Ti2 pairs at 2.89 Å, all at 3.16 Å and all of the Ni1–Ni1 pairs at 4.47 Å (0.2 μB on Ni)", "energy_meV_per_magnetic_atom": -0.8}, {"order": "parallel spins (0.2 μB on Ni)", "energy_meV_per_magnetic_atom": 0}]}, "structure": {"cell": {"a": 13.328, "b": 5.867, "c": 4.471, "beta": 109.36}, "sites": [["Ti", "4g", 0, 0.2436, 0], ["Ti", "8j", 0.1779, 0.2464, 0.7176], ["Ni", "2c", 0, 0, 0.5], ["Ni", "4i", 0.1579, 0, 0.2406], ["Ni", "4i", 0.3392, 0, 0.7586], ["Pd", "2d", 0, 0.5, 0.5]], "relaxed_in": "r²SCAN", "starting_structure": "a calculated one from the Alexandria database"}, "ground_state": {"method": "r²SCAN", "program": "dft", "energy_above_hull_meV_per_atom": 50}, "notes_on_the_results": {"notes": ["By their coarse meshes of k-points, the list's energies can be several meV off.", "The crystal's relaxation began in space group Immm with 12 atoms in the primitive cell, and didn't keep that symmetry.", "The magnetic order is undecided, since the lowest states are too close to rank with confidence. One of them has a net moment of 2.8 μB per formula unit, and the values are for another. Spins are parallel out to 2.62 Å, and opposed in all of the Ti2–Ti2 pairs at 2.89 Å and in all at 2.98 Å. The spins form alternating (1 1 −2) layers, 1.0 Å apart.", "This is the lowest state found from 28 collinear starts. The list's distances and energies, per magnetic atom, are from rougher runs with fewer k-points, on one structure close to the final one. With the two compared states relaxed and with the full k-points, this state lies 1.0 meV per magnetic atom below parallel spins. With the full k-points, and relaxed, the order of another kind that might have come closest (at 0 in the rougher runs) lies 1.0 meV per magnetic atom above this state. The list leaves out further states, from +36 up. The atoms that count as magnetic here are 2/3 of the Ti.", "Parallel spins gain 48 meV per magnetic atom by a distortion that changes the crystal's symmetry, to which an opposed order led, and the comparison allows for that."]}}